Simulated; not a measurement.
{"material": "Ru(0001) on MgO(001) (rock salt structure)", "family": "metal films on oxides and halides", "design": {"metal": "Ru(0001)", "substrate": "MgO(001)"}, "interface": "Ru(0001) on MgO(001) (rock salt structure)", "metal_structure": "hcp", "model": "A clean film on a clean face, at 0 K. It is strained to a common cell with at least six of its atoms to a layer, and never to a smaller one or a multiple of that, even where the two lattices match, so it usually meets the face at many different sites. The work of adhesion is the work to part them, or twice the metal's surface energy if that is less. The contact angle follows from it by the Young–Dupré equation.", "method": "r²SCAN+rVV10 with PAW at 450 eV, in the DFT code. The learned potential PET-MAD searched for the face's reconstruction and the film's placing, and DFT relaxed the lowest that it found, with the ceramic's lower half held and the film's outer layers rigid. There is no dipole correction. Each material's crystal and surface energy, and an insulator's band edges, were calculated once beforehand, and aren't among this design's timed runs.", "check_against_measurements": {"summary": "The work of adhesion was compared with published wetting, mostly read at second hand (Harding 1970, Ogino 1973, Li 1992, Gladkikh 2015, and others). Nearly all is of liquid drops, whose works were divided by 0.78, the median ratio of the liquids' measured tensions to the calculated surface energies. On 46 pairs, changes were 0.73 J/m² off, against 0.84 for predicting none, but changes of substrate alone were no better than predicting none, and Fe, Co and Ni on silica came out about 1 J/m² too low. So the least change is supported only for a change of metal. A single contact angle, fitted to all pairs, does better, at 0.60. Pairs that reacted in the laboratory were left out, though some are allowed here, such as Ti on MgO. The angle was not scored, and the height and the barrier are unchecked. Three pairs that were found later, on Y₂O₃ and BaTiO₃, were missed by 0.4 to 0.6 J/m², and leave those figures nearly as they are. Only 16 of the listed crystals were compared, so the rest are unchecked, as are films of Sb, Bi and compounds.", "properties": {"work of adhesion": {"bar": "missed, with an error in a change of 0.73 J/m² where at most 0.45 was allowed, and 73% of signs right where 80% were needed", "least_change_taken_as_resolved": "0.8 J/m²"}}, "failed": {"a work of adhesion's change between two substrates": "an error in a change of 0.68 J/m², against a bar of 0.45 and 0.60 for predicting no change"}}, "known_limit": "The work to part is the strained film's, while the metal's surface energy is the unstrained one. The contact angle, the cap on the work of adhesion and any interface energy therefore mix the two, and may be biased where the strain changes the film's area by over 5%, as it does in this cell. The size of that bias wasn't calculated.", "work_of_adhesion_J_per_m2": 0.85, "work_to_part_J_per_m2": 0.85, "work_to_part_before_sides_relax_J_per_m2": 1.02, "work_to_part_by_PET_MAD_J_per_m2": 0.55, "contact_angle_degrees": 137, "metal_surface_energy_J_per_m2": 3.24, "ceramic_surface_energy_mean_of_both_faces_J_per_m2": 1.26, "first_layer_above_highest_ceramic_atom_angstrom": 2.61, "first_layer_to_nearest_ceramic_atom": {"Ru–O": {"least_angstrom": 2.39, "mean_angstrom": 3.0}, "Ru–Mg": {"least_angstrom": 2.9, "mean_angstrom": 3.02}}, "area_angstrom2": 88.0, "film_principal_strains": [-0.0157, -0.0529], "angle_as_laid_between_film_shortest_in_plane_bond_and_face_shortest_repeat_degrees": 4.4, "k_mesh": [3, 3, 1], "electron_barrier_with_HSE06_edges_eV": 3.75, "ceramic_HSE06_gap_on_its_mesh_eV": 6.61, "barrier_range_over_the_middle_atoms_eV": 0.32, "barrier_definition": "The bulk's HSE06 conduction edge, lined up on the electrostatic potential at the slab's middle atoms, less the slab's r²SCAN+rVV10 Fermi level. The range is the span of those atoms' line-ups. That span is between single sites of a thin, relaxed slab, and isn't the mean's error. In 101 test designs the innermost atoms alone moved the mean by at most about 0.25 eV.", "bulk_HSE06_and_r2SCAN_edges_seconds_on_16_CPUs": 3, "structure_relaxed_by_PET_MAD": {"cell_angstrom": [[2.966, 8.899, 0.0], [-8.899, 2.966, 0.0], [0.0, 0.0, 26.752]], "elements": ["O", "O", "O", "O", "O", "O", "O", "O", "O", "O", "Mg", "Mg", "Mg", "Mg", "Mg", "Mg", "Mg", "Mg", "Mg", "Mg", "O", "O", "O", "O", "O", "O", "O", "O", "O", "O", "Mg", "Mg", "Mg", "Mg", "Mg", "Mg", "Mg", "Mg", "Mg", "Mg", "O", "O", "O", "O", "O", "O", "O", "O", "O", "O", "Mg", "Mg", "Mg", "Mg", "Mg", "Mg", "Mg", "Mg", "Mg", "Mg", "O", "O", "O", "O", "O", "O", "O", "O", "O", "O", "Mg", "Mg", "Mg", "Mg", "Mg", "Mg", "Mg", "Mg", "Mg", "Mg", "Ru", "Ru", "Ru", "Ru", "Ru", "Ru", "Ru", "Ru", "Ru", "Ru", "Ru", "Ru", "Ru", "Ru", "Ru", "Ru", "Ru", "Ru", "Ru", "Ru", "Ru", "Ru", "Ru", "Ru", "Ru", "Ru", "Ru", "Ru", "Ru", "Ru", "Ru", "Ru", "Ru", "Ru", "Ru", "Ru", "Ru", "Ru", "Ru", "Ru", "Ru", "Ru", "Ru", "Ru", "Ru", "Ru", "Ru", "Ru", "Ru", "Ru", "Ru", "Ru", "Ru", "Ru", "Ru", "Ru", "Ru", "Ru", "Ru", "Ru"], "positions_angstrom": [[-4.45, 4.45, 5.5], [-4.45, 7.416, 5.5], [-4.45, 10.383, 5.5], [-1.483, 4.45, 5.5], [-1.483, 7.416, 5.5], [-4.45, 1.483, 5.5], [-7.416, 4.45, 5.5], [1.483, 4.45, 5.5], [1.483, 7.416, 5.5], [-1.483, 1.483, 5.5], [-5.933, 2.966, 5.54], [-5.933, 5.933, 5.54], [-5.933, 8.899, 5.54], [-2.966, 2.966, 5.54], [-2.966, 5.933, 5.54], [-2.966, 8.899, 5.54], [2.966, 8.899, 5.54], [0.0, 2.966, 5.54], [0.0, 5.933, 5.54], [0.0, 8.899, 5.54], [-5.933, 2.966, 7.622], [-5.933, 5.933, 7.622], [-5.933, 8.899, 7.622], [-2.966, 2.966, 7.622], [-2.966, 5.933, 7.622], [-2.966, 8.899, 7.622], [0.0, 0.0, 7.622], [0.0, 2.966, 7.622], [0.0, 5.933, 7.622], [0.0, 8.899, 7.622], [-4.45, 4.45, 7.622], [-4.45, 7.416, 7.622], [-4.45, 10.383, 7.622], [-1.483, 4.45, 7.622], [-1.483, 7.416, 7.622], [-4.45, 1.483, 7.622], [-7.416, 4.45, 7.622], [1.483, 4.45, 7.622], [1.483, 7.416, 7.622], [-1.483, 1.483, 7.622], [-4.45, 4.45, 9.725], [-4.453, 7.41, 9.718], [-4.446, 10.386, 9.715], [-1.482, 4.445, 9.725], [-1.484, 7.414, 9.714], [-4.444, 1.489, 9.717], [-7.415, 4.456, 9.726], [1.481, 4.442, 9.722], [1.485, 7.417, 9.714], [-1.477, 1.491, 9.723], [-5.931, 2.968, 9.734], [-5.934, 5.932, 9.736], [-5.933, 8.899, 9.731], [-2.964, 2.969, 9.735], [-2.967, 5.932, 9.734], [-2.966, 8.899, 9.73], [0.002, 0.001, 9.733], [0.001, 2.968, 9.736], [-0.0, 5.932, 9.732], [0.002, 8.899, 9.731], [-5.923, 2.969, 11.815], [-5.941, 5.932, 11.841], [-5.928, 8.897, 11.795], [-2.953, 2.97, 11.832], [-2.975, 5.931, 11.815], [-2.961, 8.9, 11.793], [0.004, 0.003, 11.805], [0.004, 2.969, 11.865], [-0.0, 5.931, 11.798], [0.004, 8.904, 11.799], [-4.445, 4.451, 11.88], [-4.44, 7.413, 11.864], [-4.457, 10.381, 11.864], [-1.484, 4.451, 11.88], [-1.471, 7.417, 11.86], [-4.456, 1.486, 11.857], [-7.41, 4.452, 11.878], [1.488, 4.448, 11.87], [1.487, 7.416, 11.867], [-1.485, 1.486, 11.866], [-3.518, 10.141, 14.854], [-4.711, 12.505, 14.828], [-7.281, 12.704, 14.851], [-9.849, 12.905, 14.861], [-3.299, 14.701, 14.722], [-5.886, 14.89, 14.699], [-8.472, 15.081, 14.739], [-2.144, 12.309, 14.79], [-1.946, 16.897, 14.854], [-4.511, 17.103, 14.841], [-7.072, 17.296, 14.818], [-0.73, 14.514, 14.774], [-3.125, 19.243, 14.846], [-5.702, 19.448, 14.845], [-8.276, 19.654, 14.85], [-2.172, 10.822, 16.95], [-3.365, 13.202, 16.892], [-5.934, 13.403, 16.909], [-8.501, 13.597, 16.932], [-1.984, 15.36, 16.905], [-4.553, 15.554, 16.877], [-7.122, 15.754, 16.87], [-9.693, 15.962, 16.88], [-0.602, 17.546, 16.964], [-3.174, 17.744, 16.958], [-5.744, 17.94, 16.949], [-8.313, 18.134, 16.932], [-4.744, 11.016, 16.959], [-7.317, 11.213, 16.962], [-6.927, 20.312, 16.966], [-3.514, 10.153, 19.124], [-4.7, 12.526, 19.124], [-7.271, 12.724, 19.124], [-9.842, 12.922, 19.124], [-3.316, 14.702, 19.124], [-5.887, 14.9, 19.124], [-8.458, 15.097, 19.124], [-2.129, 12.329, 19.124], [-1.931, 16.877, 19.124], [-4.502, 17.075, 19.124], [-7.073, 17.273, 19.124], [-0.745, 14.504, 19.124], [-3.118, 19.25, 19.124], [-5.689, 19.448, 19.124], [-8.26, 19.646, 19.124], [-2.195, 10.812, 21.252], [-3.382, 13.186, 21.252], [-5.953, 13.383, 21.252], [-8.524, 13.581, 21.252], [-1.997, 15.361, 21.252], [-4.568, 15.559, 21.252], [-7.139, 15.757, 21.252], [-9.71, 15.954, 21.252], [-0.613, 17.536, 21.252], [-3.184, 17.734, 21.252], [-5.755, 17.932, 21.252], [-8.326, 18.13, 21.252], [-4.766, 11.01, 21.252], [-7.337, 11.208, 21.252], [-6.942, 20.305, 21.252]]}, "structure_relaxed_by_DFT": {"cell_angstrom": [[2.966, 8.899, 0.0], [-8.899, 2.966, 0.0], [0.0, 0.0, 26.752]], "elements": ["O", "O", "O", "O", "O", "O", "O", "O", "O", "O", "Mg", "Mg", "Mg", "Mg", "Mg", "Mg", "Mg", "Mg", "Mg", "Mg", "O", "O", "O", "O", "O", "O", "O", "O", "O", "O", "Mg", "Mg", "Mg", "Mg", "Mg", "Mg", "Mg", "Mg", "Mg", "Mg", "O", "O", "O", "O", "O", "O", "O", "O", "O", "O", "Mg", "Mg", "Mg", "Mg", "Mg", "Mg", "Mg", "Mg", "Mg", "Mg", "O", "O", "O", "O", "O", "O", "O", "O", "O", "O", "Mg", "Mg", "Mg", "Mg", "Mg", "Mg", "Mg", "Mg", "Mg", "Mg", "Ru", "Ru", "Ru", "Ru", "Ru", "Ru", "Ru", "Ru", "Ru", "Ru", "Ru", "Ru", "Ru", "Ru", "Ru", "Ru", "Ru", "Ru", "Ru", "Ru", "Ru", "Ru", "Ru", "Ru", "Ru", "Ru", "Ru", "Ru", "Ru", "Ru", "Ru", "Ru", "Ru", "Ru", "Ru", "Ru", "Ru", "Ru", "Ru", "Ru", "Ru", "Ru", "Ru", "Ru", "Ru", "Ru", "Ru", "Ru", "Ru", "Ru", "Ru", "Ru", "Ru", "Ru", "Ru", "Ru", "Ru", "Ru", "Ru", "Ru"], "positions_angstrom": [[-4.45, 4.45, 5.5], [-4.45, 7.416, 5.5], [-4.45, 10.383, 5.5], [-1.483, 4.45, 5.5], [-1.483, 7.416, 5.5], [-4.45, 1.483, 5.5], [-7.416, 4.45, 5.5], [1.483, 4.45, 5.5], [1.483, 7.416, 5.5], [-1.483, 1.483, 5.5], [-5.933, 2.966, 5.54], [-5.933, 5.933, 5.54], [-5.933, 8.899, 5.54], [-2.966, 2.966, 5.54], [-2.966, 5.933, 5.54], [-2.966, 8.899, 5.54], [2.966, 8.899, 5.54], [0.0, 2.966, 5.54], [0.0, 5.933, 5.54], [0.0, 8.899, 5.54], [-5.933, 2.966, 7.622], [-5.933, 5.933, 7.622], [-5.933, 8.899, 7.622], [-2.966, 2.966, 7.622], [-2.966, 5.933, 7.622], [-2.966, 8.899, 7.622], [0.0, 0.0, 7.622], [0.0, 2.966, 7.622], [0.0, 5.933, 7.622], [0.0, 8.899, 7.622], [-4.45, 4.45, 7.622], [-4.45, 7.416, 7.622], [-4.45, 10.383, 7.622], [-1.483, 4.45, 7.622], [-1.483, 7.416, 7.622], [-4.45, 1.483, 7.622], [-7.416, 4.45, 7.622], [1.483, 4.45, 7.622], [1.483, 7.416, 7.622], [-1.483, 1.483, 7.622], [-4.452, 4.453, 9.735], [-4.462, 7.401, 9.723], [-4.442, 10.39, 9.711], [-1.484, 4.436, 9.736], [-1.492, 7.408, 9.712], [-4.438, 1.497, 9.721], [-7.416, 4.468, 9.739], [1.475, 4.429, 9.735], [1.483, 7.416, 9.708], [-1.473, 1.504, 9.735], [-5.929, 2.966, 9.718], [-5.936, 5.933, 9.717], [-5.932, 8.902, 9.713], [-2.964, 2.967, 9.719], [-2.972, 5.934, 9.718], [-2.966, 8.9, 9.714], [0.001, -0.001, 9.716], [-0.0, 2.968, 9.709], [-0.003, 5.935, 9.714], [-0.001, 8.898, 9.714], [-5.906, 2.978, 11.818], [-5.964, 5.927, 11.922], [-5.932, 8.897, 11.775], [-2.936, 2.979, 11.894], [-3.0, 5.924, 11.83], [-2.964, 8.898, 11.779], [0.01, 0.008, 11.786], [0.003, 2.973, 11.977], [-0.016, 5.926, 11.785], [0.0, 8.9, 11.778], [-4.449, 4.448, 11.839], [-4.437, 7.427, 11.829], [-4.46, 10.38, 11.823], [-1.489, 4.466, 11.837], [-1.472, 7.421, 11.821], [-4.465, 1.475, 11.829], [-7.413, 4.435, 11.84], [1.488, 4.469, 11.835], [1.484, 7.417, 11.82], [-1.493, 1.469, 11.837], [-3.504, 10.138, 14.646], [-4.717, 12.505, 14.632], [-7.267, 12.706, 14.665], [-9.829, 12.9, 14.659], [-3.281, 14.71, 14.431], [-5.883, 14.89, 14.363], [-8.482, 15.073, 14.467], [-2.157, 12.3, 14.562], [-1.941, 16.904, 14.649], [-4.501, 17.1, 14.644], [-7.051, 17.297, 14.604], [-0.709, 14.524, 14.533], [-3.115, 19.242, 14.643], [-5.689, 19.458, 14.641], [-8.267, 19.664, 14.64], [-2.164, 10.817, 16.725], [-3.36, 13.2, 16.661], [-5.926, 13.397, 16.704], [-8.493, 13.591, 16.717], [-1.983, 15.352, 16.659], [-4.555, 15.548, 16.642], [-7.12, 15.752, 16.63], [-9.69, 15.959, 16.632], [-0.606, 17.539, 16.74], [-3.176, 17.732, 16.735], [-5.742, 17.928, 16.721], [-8.31, 18.124, 16.69], [-4.74, 11.013, 16.732], [-7.32, 11.213, 16.739], [-6.932, 20.311, 16.742], [-3.515, 10.145, 18.874], [-4.702, 12.518, 18.874], [-7.272, 12.716, 18.874], [-9.843, 12.914, 18.874], [-3.317, 14.694, 18.874], [-5.888, 14.892, 18.874], [-8.459, 15.089, 18.874], [-2.131, 12.321, 18.874], [-1.933, 16.869, 18.874], [-4.504, 17.067, 18.874], [-7.075, 17.265, 18.874], [-0.746, 14.496, 18.874], [-3.119, 19.242, 18.874], [-5.69, 19.44, 18.874], [-8.261, 19.638, 18.874], [-2.196, 10.804, 21.002], [-3.383, 13.178, 21.002], [-5.954, 13.375, 21.002], [-8.525, 13.573, 21.002], [-1.999, 15.353, 21.002], [-4.57, 15.551, 21.002], [-7.141, 15.749, 21.002], [-9.712, 15.946, 21.002], [-0.614, 17.528, 21.002], [-3.185, 17.726, 21.002], [-5.756, 17.924, 21.002], [-8.327, 18.122, 21.002], [-4.768, 11.002, 21.002], [-7.338, 11.2, 21.002], [-6.943, 20.297, 21.002]]}, "run_times": ["search of a film's placings with PET-MAD (140 atoms): 71 s on 16 vCPUs (AMD EPYC).", "r²SCAN+rVV10 relaxation of a slab, 5 runs (60 to 140 atoms): 41 to 396 s each on 16 vCPUs (AMD EPYC).", "r²SCAN+rVV10 levels of a slab (140 atoms): 142 s on 16 vCPUs (AMD EPYC)."]}